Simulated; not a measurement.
{"formula": "K2BaCr2O8", "space_group": "R-3m", "property": "Seebeck coefficient against doping and temperature", "of": {"carriers": "electrons"}, "method": {"name": "Boltzmann equation at a constant relaxation time, on HSE06's bands with spin–orbit coupling, as our own script fitted them to its levels and r²SCAN's", "program": "The DFT code and BoltzTraP2 26.3.1", "known_error": "In our only tests with gaps over 1 eV in r²SCAN, on three oxides and TiCoSb, whose gaps reach 2.2 eV, it fell short of all 14 measured coefficients, typically by a third."}, "notes": ["BoltzTraP2 interpolated the bands from 55 k-points that symmetry leaves distinct, and misses further points near the edges by about 2 meV.", "Each mass is that of one parabolic band with as many electrons and the same conductivity or Seebeck coefficient.", "The values without an axis are for grains of all orientations side by side.", "While one sign of carrier conducts, the coefficient depends on how the relaxation time changes with energy, and not on its length. The second set of values has scattering in proportion to the density of states, which in doped crystals missed measurements by more, nearly always falling short, and sometimes had the wrong sign.", "Doping only moves the Fermi level in the static crystal's bands, which is crude at 10²¹ per cm³. Phonon drag and polarons are left out, and whether the crystal can be so doped or so heated isn't calculated.", "The remaining notes are on the crystal's structure and ground state.", "In a chromate or an alkali metal's vanadate, the gap in r²SCAN can be too wide, as four were by 15 to 23% in our tests."], "caution": "Some of these results are doubtful; see the notes after them.", "values": {"net_doping_per_cm3": [1e+18, 1e+19, 1e+20, 1e+21], "seebeck_coefficient_microvolt_per_K": {"300 K": [-727, -529, -332, -146], "600 K": [-792, -594, -396, -198], "900 K": [-830, -632, -433, -235]}, "seebeck_coefficient_with_scattering_by_density_of_states_microvolt_per_K": {"300 K": [-666, -468, -272, -97], "600 K": [-750, -551, -353, -159], "900 K": [-794, -596, -398, -200]}, "seebeck_coefficient_by_axis_microvolt_per_K": {"a": {"300 K": [-719, -521, -324, -137], "600 K": [-788, -589, -391, -195], "900 K": [-831, -632, -434, -237]}, "c": {"300 K": [-742, -543, -347, -161], "600 K": [-800, -601, -403, -204], "900 K": [-829, -631, -432, -233]}}, "conductivity_over_relaxation_time_1e18_per_ohm_m_s": {"300 K": [0.0071, 0.071, 0.7, 6.2], "600 K": [0.0045, 0.045, 0.45, 4.1], "900 K": [0.003, 0.03, 0.3, 2.8]}, "conductivity_over_relaxation_time_by_axis_1e18_per_ohm_m_s": {"a": {"300 K": [0.0069, 0.069, 0.68, 5.8], "600 K": [0.0041, 0.041, 0.41, 3.6], "900 K": [0.0028, 0.028, 0.27, 2.5]}, "c": {"300 K": [0.0076, 0.076, 0.75, 7.0], "600 K": [0.0053, 0.053, 0.53, 4.9], "900 K": [0.0036, 0.036, 0.36, 3.4]}}, "fermi_level_above_the_conduction_band_bottom_eV": {"300 K": [-0.16, -0.1, -0.04, 0.04], "600 K": [-0.38, -0.26, -0.14, -0.01], "900 K": [-0.62, -0.44, -0.27, -0.08]}, "conductivity_mass_in_electron_masses": {"300 K": [4.0, 4.0, 4.0, 4.6], "600 K": [6.2, 6.2, 6.3, 7.0], "900 K": [9.3, 9.3, 9.3, 10]}, "seebeck_mass_in_electron_masses": {"300 K": [6.1, 6.1, 6.1, 5.9], "600 K": [5.1, 5.1, 5.0, 4.7], "900 K": [4.5, 4.5, 4.5, 4.3]}, "highest_power_factor_over_relaxation_time_1e10_W_per_m_K2_s": {"300 K": 14, "600 K": 16, "900 K": 15}, "doping_at_that_power_factor_per_cm3": {"300 K": 7e+20, "600 K": 1e+21, "900 K": 1e+21}, "seebeck_coefficient_at_that_power_factor_microvolt_per_K": {"300 K": -172, "600 K": -198, "900 K": -235}, "gap_of_these_bands_eV": 4.39}, "structure": {"cell": {"a": 5.698, "c": 21.536}, "sites": [["K", "6c", 0, 0, 0.2011], ["Ba", "3a", 0, 0, 0], ["Cr", "6c", 0, 0, 0.4062], ["O", "6c", 0, 0, 0.33], ["O", "18h", 0.157, 0.843, 0.5688]], "relaxed_in": "r²SCAN", "starting_structure": "a calculated one from the Materials Cloud three-dimensional crystals database, as copied in the data set Massive Atomic Diversity"}, "ground_state": {"method": "r²SCAN", "program": "dft", "energy_above_hull_meV_per_atom": 0, "magnetic_order": "none"}, "notes_on_the_results": {"notes": ["The bands are r²SCAN's, corrected by a fit to HSE06's own levels at 35 k-points. Near the edges the fit misses a point that is left out of it by about 1 meV, on average.", "The bands have a gap of 4.39 eV, against a gap of 3.25 eV in r²SCAN with spin–orbit coupling.", "Within 0.3 eV of their bottom, the conduction bands have minima at the zone-boundary point k = (0.5, 0, 0.5) (3 valleys), at the zone-boundary point k = (0, 0, 1.5) (one valley, 0.17 eV higher), at a point near k = (0.33, 0.33, 0.5) (2 valleys, 0.23 eV higher), at Γ (one valley, shared by 2 bands, 0.24 eV higher) and further off at other points. Here k is in the reciprocal axes of the conventional cell. Valleys with a barrier of under 15 meV between them count as one.", "The highest power factor is sought among the dopings of 10¹⁷ to 10²¹ per cm³ that give the coefficient the carriers' own sign, and leave the Fermi level within 0.5 eV of the gap. At 600 and 900 K it is still rising at one of those limits."]}, "run_times": {"this_property": ["r²SCAN+SOC single point with band energies, 4 runs (13 atoms, 4×4×4 k-mesh): from 8 s (bands at 5 k-points) to 22 s (bands at 57 k-points) on 16 vCPUs (AMD EPYC), summing to 50 s.", "Gaussian-process model of a hybrid's correction to the bands, 3 runs: 1 s each on 4 vCPUs (Intel Xeon), summing to 3 s.", "HSE06+SOC single point with band energies, 2 runs (13 atoms, 25 k-points, light settings): 92 s (bands at 12 k-points) and 2.0 min (bands at 18 k-points) on 16 vCPUs (AMD EPYC).", "BoltzTraP2, band interpolation and Boltzmann transport (13 atoms, 11 bands, 55 irreducible k-points): 5 s on 4 vCPUs (Intel Xeon).", "BoltzTraP2, band interpolation and search for valleys (13 atoms, 11 bands, 55 irreducible k-points): 3 s on 4 vCPUs (Intel Xeon).", "Together these used 71 vCPU-minutes."]}}